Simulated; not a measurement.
{"formula": "CrMn6GaN2", "space_group": "P4/mmm", "property": "electric field gradients and quadrupole couplings", "method": {"name": "r²SCAN", "program": "dft", "known_error": "In our tests on 74 crystals, none a known magnet or with a U, 83 quadrupole couplings lay typically 10% from the measured ones, but small ones can be far off, and in four salts with nearly degenerate d orbitals Fe's Mössbauer splittings were mostly 1.6 to 3 times too large."}, "notes": ["The gradients are those of the magnetic state, whose order, uneven filling of the orbitals or slight distortion can give a site a gradient or an asymmetry that the structure's symmetry forbids.", "The remaining notes are on the crystal's structure and ground state.", "r²SCAN can give a metal moments that are too large, or that the real one lacks, and can choose the wrong order.", "r²SCAN's large moments on Mn made several metals' volumes over 5% too large in our tests."], "caution": "Some of these results are doubtful; see the notes after them.", "values": {"sites": null}, "structure": {"cell": {"a": 4.011, "c": 7.814}, "sites": [["Cr", "1a", 0, 0, 0], ["Mn", "1c", 0.5, 0.5, 0], ["Mn", "1d", 0.5, 0.5, 0.5], ["Mn", "4i", 0, 0.5, 0.252], ["Ga", "1b", 0, 0, 0.5], ["N", "2h", 0.5, 0.5, 0.2523]], "relaxed_in": "r²SCAN", "starting_structure": "a calculated one, made by putting other elements into a structure from the Materials Project or the Crystallography Open Database and relaxing it with the learned potential PET-OMat"}, "ground_state": {"method": "r²SCAN", "program": "dft", "energy_above_hull_meV_per_atom": 7, "magnetic_order": "ferrimagnetic"}, "notes_on_the_results": {"notes": ["The gradients are for atoms at rest. Vzz is the tensor's principal value of largest size, in 10²¹ V/m², and η its asymmetry. C_Q is the size of eQVzz/h, for ⁶⁹Ga, which has spin 3/2 and Q = +171 mb (Stone, IAEA, INDC(NDS)-0833, 2021). A site's number counts its element's sites in the structure's order. None is given as a value, since a gradient at Ga didn't settle.", "The gradient at Ga didn't settle, since its Vzz of about −0.11 changes by 0.05 on a coarser mesh of k-points.", "Vzz at other sites: Cr +1.03, Mn1 −4.64, Mn2 −6.70, Mn3 −5.63, N −0.46.", "At another element's site that isn't called unsure, a coarser mesh of k-points may change the gradient by up to a quarter, or by 0.04 × 10²¹ V/m² where it is small."]}, "run_times": {"this_property": ["r²SCAN single point with electric field gradients, 2 runs (10 atoms, spin-polarised): 38 s (1,452 k-points) and 63 s (3,150 k-points) on 16 vCPUs (AMD EPYC)."]}}